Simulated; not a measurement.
{"formula": "Cu3SbSe3", "space_group": "Pnma", "property": "band gap", "method": {"name": "HSE06, without phonons or spin–orbit coupling, but for the values that name the coupling", "program": "dft", "known_error": "In our tests on 80 compounds of Cu or Ag, HSE06 missed the measured gap by 0.35 eV on average, and was usually too narrow."}, "notes": ["HSE06's band edges were sought on its k-mesh, at points where the ground state's bands lie at or near their edges, and where its own levels pointed to a narrower gap. So a place that symmetry doesn't fix is usually taken from those bands, and is only rough.", "The change that spin–orbit coupling makes to the gap is from HSE06 made self-consistent with it.", "Coordinates of k are in the reciprocal axes of the conventional cell."], "structure": {"cell": {"a": 8.017, "b": 10.604, "c": 6.829}, "sites": [["Cu", "4c", 0.209, 0.25, 0.0532], ["Cu", "8d", 0.1034, 0.0508, 0.2269], ["Sb", "4c", 0.2472, 0.25, 0.6165], ["Se", "4c", 0.0089, 0.25, 0.3555], ["Se", "8d", 0.1576, 0.0598, 0.8449]], "relaxed_in": "r²SCAN", "starting_structure": "a measured one from the Crystallography Open Database"}, "values": {"band_gap_eV": 1.32, "gap_type": "indirect", "valence_top_at": "Γ", "conduction_bottom_at": "near k = (0, 0.23, 0.27)", "least_direct_gap_eV": 1.52, "least_direct_gap_at": "near k = (0.16, 0, 0)", "band_gap_with_spin_orbit_eV": 1.27, "least_direct_gap_with_spin_orbit_eV": 1.47}, "measured": ["The measured optical gap is about 0.95 eV, from a Tauc plot for an indirect gap, at room temperature, by optical absorption, on a powder, taken here to be of the form with space group Pnma (Wei et al., RSC Advances, 2015).", "A measured optical gap includes the effect of vibrations, which usually narrow it, by as much as 1 eV in the widest gaps. The exciton's binding lowers it too, and only some calculations include that. It can lie above a calculated one where the gap is indirect or forbidden, or where it is read from a Tauc plot, which depends on the kind of transition that is assumed."], "ground_state": {"method": "r²SCAN", "program": "dft", "energy_above_hull_meV_per_atom": 31, "band_gap_eV": 0.73, "band_gap_with_spin_orbit_eV": 0.7, "magnetic_order": "none"}, "notes_on_the_results": {"notes": ["At their nearest, the two edges' k-points lie 0.28 Å⁻¹ apart."]}, "run_times": {"this_property": ["HSE06 single point with band energies (28 atoms, 36 k-points, bands at 8 k-points): 1.9 min on 32 vCPUs (AMD EPYC).", "HSE06 single point with band energies (28 atoms, 8 k-points, bands at 2 k-points): 64 s on 16 vCPUs (AMD EPYC).", "HSE06+SOC single point with band energies (28 atoms, 8 k-points, bands at 2 k-points): 12 min on 32 vCPUs (Intel Xeon).", "Together these used 7.8 vCPU-hours."]}}